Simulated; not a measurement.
{"series": "Ions by the loss of X from Al(iPr)X2, in the gas", "what_changes": "the ligand X", "about": "These values are gathered from the members' own records, and the series may have further members that aren't given here. A pair of members is compared in the methods that have both. The methods disagree on it if two put it in opposite orders, each by more than any stated margin, and it's otherwise too close to tell if one is within that margin. Signs are counted likewise. A percentage is null where the mean size is within the margin. Agreement between methods doesn't show that they're right.", "quantities": [{"quantity": "the threshold at 0 K of dissociative attachment, with the electron on what is lost, in eV", "methods_and_checks": ["A threshold is the least energy that an electron has to bring for the parts at rest, with no barrier or resonance calculated, and a negative one means that the step gives out energy. Single points in PySCF, in a triple-zeta basis with diffuse functions (quadruple zeta for CCSD(T)), on ωB97X-D3(BJ) structures, with a shared spin–orbit shift and, unless the value is vertical, zero-point energy. A member may never have been made. Each ion has the lowest form that any start reached. Other isomers weren't searched for, and may lie lower. Thresholds of attachment aren't checked against measurements."], "members": [{"member": "e⁻ + AlH2(iPr) → AlH(iPr) + H⁻ (X = H)", "ωB97M-V": 2.86, "PBE0-D3(BJ)": 2.76, "r²SCAN-D4": 2.71, "B2GP-PLYP-D3(BJ)": 2.97, "CCSD(T)": 2.86}, {"member": "e⁻ + AlMe2(iPr) → AlMe(iPr) + CH3⁻ (X = Me)", "ωB97M-V": 3.57, "PBE0-D3(BJ)": 3.44, "r²SCAN-D4": 3.37, "B2GP-PLYP-D3(BJ)": 3.48, "CCSD(T)": 3.47}, {"member": "e⁻ + Al(iPr)Cl2 → Al(iPr)Cl + Cl⁻ (X = Cl)", "ωB97M-V": 1.54, "PBE0-D3(BJ)": 1.41, "r²SCAN-D4": 1.41, "B2GP-PLYP-D3(BJ)": 1.49, "CCSD(T)": 1.56}], "agreement": {"margin": 0.05, "all methods": {"on_each_member's_sign": {"agree": 3, "disagree": 0}, "on_each_pair's_order": {"agree": 3, "disagree": 0}}, "PBE0-D3(BJ) against ωB97M-V": {"on_each_member's_sign": {"agree": 3, "disagree": 0}, "on_each_pair's_order": {"agree": 3, "disagree": 0}, "mean_difference": -0.12, "mean_absolute_difference_as_percent_of_the_mean_size": 4.5, "mean_absolute_difference_in_changes_between_members_as_percent_of_their_mean_size": 1.5}, "r²SCAN-D4 against ωB97M-V": {"on_each_member's_sign": {"agree": 3, "disagree": 0}, "on_each_pair's_order": {"agree": 3, "disagree": 0}, "mean_difference": -0.16, "mean_absolute_difference_as_percent_of_the_mean_size": 6.0, "mean_absolute_difference_in_changes_between_members_as_percent_of_their_mean_size": 3.4}, "B2GP-PLYP-D3(BJ) against ωB97M-V": {"on_each_member's_sign": {"agree": 3, "disagree": 0}, "on_each_pair's_order": {"agree": 3, "disagree": 0}, "mean_difference": -0.01, "mean_absolute_difference_as_percent_of_the_mean_size": 3.1, "mean_absolute_difference_in_changes_between_members_as_percent_of_their_mean_size": 9.9}, "CCSD(T) against ωB97M-V": {"on_each_member's_sign": {"agree": 3, "disagree": 0}, "on_each_pair's_order": {"agree": 3, "disagree": 0}, "mean_difference": -0.0267, "mean_absolute_difference_as_percent_of_the_mean_size": 1.5, "mean_absolute_difference_in_changes_between_members_as_percent_of_their_mean_size": 5.9}}}, {"quantity": "the threshold at 0 K of dissociative ionisation, in eV", "methods_and_checks": ["A threshold is the least energy that an electron has to bring for the parts at rest, with no barrier or resonance calculated, and a negative one means that the step gives out energy. Single points in PySCF, in a triple-zeta basis with diffuse functions (quadruple zeta for CCSD(T)), on ωB97X-D3(BJ) structures, with a shared spin–orbit shift and, unless the value is vertical, zero-point energy. A member may never have been made. Each ion has the lowest form that any start reached. Other isomers weren't searched for, and may lie lower. The check that follows covers only the members that are marked as within it. On 16 measured thresholds of dissociative ionisation (of halomethanes, three hydrides and three carbonyls), ωB97M-V is off by a mean of 0.25 eV (2.1%), which passes the limit of 3% that was set beforehand, as do its trends."], "members": [{"member": "e⁻ + AlH2(iPr) → AlH(iPr)⁺ + H + 2 e⁻ (X = H)", "ωB97M-V": 9.94, "PBE0-D3(BJ)": 9.85, "r²SCAN-D4": 9.98, "B2GP-PLYP-D3(BJ)": 9.87, "CCSD(T)": 10.03}, {"member": "e⁻ + AlMe2(iPr) → AlMe(iPr)⁺ + CH3 + 2 e⁻ (X = Me)", "ωB97M-V": 9.52, "PBE0-D3(BJ)": 9.44, "r²SCAN-D4": 9.39, "B2GP-PLYP-D3(BJ)": 9.43, "CCSD(T)": 9.59}, {"member": "e⁻ + Al(iPr)Cl2 → Al(iPr)Cl⁺ + Cl + 2 e⁻ (X = Cl)", "ωB97M-V": 11.79, "PBE0-D3(BJ)": 11.75, "r²SCAN-D4": 11.86, "B2GP-PLYP-D3(BJ)": 11.73, "CCSD(T)": 11.86}], "agreement": {"margin": 0.05, "all methods": {"on_each_member's_sign": {"agree": 3, "disagree": 0}, "on_each_pair's_order": {"agree": 3, "disagree": 0}}, "PBE0-D3(BJ) against ωB97M-V": {"on_each_member's_sign": {"agree": 3, "disagree": 0}, "on_each_pair's_order": {"agree": 3, "disagree": 0}, "mean_difference": -0.07, "mean_absolute_difference_as_percent_of_the_mean_size": 0.7, "mean_absolute_difference_in_changes_between_members_as_percent_of_their_mean_size": 2.2}, "r²SCAN-D4 against ωB97M-V": {"on_each_member's_sign": {"agree": 3, "disagree": 0}, "on_each_pair's_order": {"agree": 3, "disagree": 0}, "mean_difference": -0.00667, "mean_absolute_difference_as_percent_of_the_mean_size": 0.8, "mean_absolute_difference_in_changes_between_members_as_percent_of_their_mean_size": 8.8}, "B2GP-PLYP-D3(BJ) against ωB97M-V": {"on_each_member's_sign": {"agree": 3, "disagree": 0}, "on_each_pair's_order": {"agree": 3, "disagree": 0}, "mean_difference": -0.0733, "mean_absolute_difference_as_percent_of_the_mean_size": 0.7, "mean_absolute_difference_in_changes_between_members_as_percent_of_their_mean_size": 1.3}, "CCSD(T) against ωB97M-V": {"on_each_member's_sign": {"agree": 3, "disagree": 0}, "on_each_pair's_order": {"agree": 3, "disagree": 0}, "mean_difference": 0.0767, "mean_absolute_difference_as_percent_of_the_mean_size": 0.7, "mean_absolute_difference_in_changes_between_members_as_percent_of_their_mean_size": 0.9}}}, {"quantity": "the threshold at 0 K of dissociative attachment, with the electron on what remains, in eV", "methods_and_checks": ["A threshold is the least energy that an electron has to bring for the parts at rest, with no barrier or resonance calculated, and a negative one means that the step gives out energy. Single points in PySCF, in a triple-zeta basis with diffuse functions (quadruple zeta for CCSD(T)), on ωB97X-D3(BJ) structures, with a shared spin–orbit shift and, unless the value is vertical, zero-point energy. A member may never have been made. Each ion has the lowest form that any start reached. Other isomers weren't searched for, and may lie lower. Thresholds of attachment aren't checked against measurements."], "members": [{"member": "e⁻ + AlH2(iPr) → AlH(iPr)⁻ + H (X = H)", "ωB97M-V": 2.54, "PBE0-D3(BJ)": 2.41, "r²SCAN-D4": 2.49, "B2GP-PLYP-D3(BJ)": 2.55, "CCSD(T)": 2.46}, {"member": "e⁻ + AlMe2(iPr) → AlMe(iPr)⁻ + CH3 (X = Me)", "ωB97M-V": 2.6, "PBE0-D3(BJ)": 2.51, "r²SCAN-D4": 2.42, "B2GP-PLYP-D3(BJ)": 2.55, "CCSD(T)": 2.45}, {"member": "e⁻ + Al(iPr)Cl2 → Al(iPr)Cl⁻ + Cl (X = Cl)", "ωB97M-V": 3.5, "PBE0-D3(BJ)": 3.48, "r²SCAN-D4": 3.61, "B2GP-PLYP-D3(BJ)": 3.51, "CCSD(T)": 3.44}], "agreement": {"margin": 0.05, "all methods": {"on_each_member's_sign": {"agree": 3, "disagree": 0}, "on_each_pair's_order": {"agree": 2, "disagree": 1}}, "PBE0-D3(BJ) against ωB97M-V": {"on_each_member's_sign": {"agree": 3, "disagree": 0}, "on_each_pair's_order": {"agree": 3, "disagree": 0}, "mean_difference": -0.08, "mean_absolute_difference_as_percent_of_the_mean_size": 2.8, "mean_absolute_difference_in_changes_between_members_as_percent_of_their_mean_size": 11.5}, "r²SCAN-D4 against ωB97M-V": {"on_each_member's_sign": {"agree": 3, "disagree": 0}, "on_each_pair's_order": {"agree": 2, "disagree": 1}, "mean_difference": -0.04, "mean_absolute_difference_as_percent_of_the_mean_size": 3.9, "mean_absolute_difference_in_changes_between_members_as_percent_of_their_mean_size": 30.2}, "B2GP-PLYP-D3(BJ) against ωB97M-V": {"on_each_member's_sign": {"agree": 3, "disagree": 0}, "on_each_pair's_order": {"agree": 2, "disagree": 0, "too_close_to_tell": 1}, "mean_difference": -0.01, "mean_absolute_difference_as_percent_of_the_mean_size": 0.8, "mean_absolute_difference_in_changes_between_members_as_percent_of_their_mean_size": 6.3}, "CCSD(T) against ωB97M-V": {"on_each_member's_sign": {"agree": 3, "disagree": 0}, "on_each_pair's_order": {"agree": 2, "disagree": 0, "too_close_to_tell": 1}, "mean_difference": -0.0967, "mean_absolute_difference_as_percent_of_the_mean_size": 3.4, "mean_absolute_difference_in_changes_between_members_as_percent_of_their_mean_size": 9.4}}}]}